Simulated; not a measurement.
{"material": "amorphous SiO₂/largely crystalline HfO₂ with an oxide layer of 50% B and 50% Ca", "family": "dipole layers between amorphous silica and largely crystalline hafnia", "design": {"dopant": "Ca", "codopant": "B", "share": 50}, "added_cations_1e14_per_cm2": {"B": 3.63, "Ca": 3.63}, "method": "Learned potentials made this structure. NEP89 quenched the two films, and PET-MAD relaxed them, and then, with every mass set to 25 u, melted the middle of the stack at 5000 K, held it at 3200 K for 4.5 ps, cooled it to 1400 K in 9 ps and then to 100 K, and relaxed it. r²SCAN at 500 eV (PAW, Γ point, dipole correction) then relaxed it for up to 12 steps, towards 0.12 eV/Å. Atoms tagged 0 stayed where the potentials put them, and those tagged 2 moved as one body. The undoped stacks' and crystalline oxides' values were calculated beforehand in the DFT code, with the same PAW files. A threshold shift is the vacuum step of a blank, which is the same stack with a layer of HfO₂, less this stack's.", "check_against_measurements": "This method missed its check: for six elements, differences between mean shifts were 0.32 V off, where 0.25 was allowed and predicting no change gives 0.44. That supports a large change's direction, and not its size. The other quantities are unchecked. No measured shift was compared for B. No measured shift was compared for Ca.", "limits": "There is no silicon channel, gate metal or fixed charge, and the layer was put at the interface by hand. The potentials have no explicit long-range electrostatics. PET-MAD's energies favour large dipoles more than r²SCAN's do, so it probably exaggerates differences between layers. The slab's free faces can set its gap. The melt's height is fixed by an assumed volume for each oxide, which the added thickness mostly repeats.", "note": "This is one small glass. Its step scatters from glass to glass by 0.6 to 1.2 V, depending on the layer, so only the mean of many is a prediction. A state's shares are as the DFT code divides it among the atoms, and another division would give other shares.", "zero_of_the_shifts": "The blank only adds HfO₂ to HfO₂, which should shift nothing, yet its vacuum step lies 0.26 ± 0.05 V from that of the stack with no layer, for an unknown cause. So the zero of these shifts is unsure by about that much, and those from the blank were mostly more negative than the measured ones.", "threshold_shift_of_all_cells_V": {"mean": -0.657, "standard_error": 0.076, "cells": 128, "mean_from_the_stack_with_no_layer": -0.392}, "r2SCAN": {"vacuum_step_hafnia_less_silica_eV": -0.278, "slab_gap_eV": 3.875, "highest_filled_state_shares": {"O": 0.94, "Si": 0.0, "Hf": 0.02, "Ca": 0.01, "B": 0.03}, "lowest_empty_state_shares": {"O": 0.69, "Si": 0.23, "Hf": 0.01, "Ca": 0.06, "B": 0.0}, "threshold_shift_V": -1.117, "largest_force_left_eV_per_angstrom": 0.44, "dopants": {"B": {"effective_coordination_number": 2.78, "oxygen_bond_angstrom": 1.364, "share_of_its_oxygens_on_Si": 0.0, "share_of_its_oxygens_on_Hf": 0.64}, "Ca": {"effective_coordination_number": 4.39, "oxygen_bond_angstrom": 2.314, "share_of_its_oxygens_on_Si": 0.31, "share_of_its_oxygens_on_Hf": 0.38}}, "Si_O_Si_bridges": 47, "oxygens_on_one_Si": 2, "O_O_bonds": 0}, "structure_from_the_learned_potentials": {"cell_angstrom": [10.5, 10.5, 29.0], "elements": "O O Si O Si O O O O O Si Si O O O O O O O Si O O Si O O O O O Si O O O O Si O Si O Si O O Si O O O Si O O O Si O Si Si Si Si Si O O O O O O O O O Si Si Si Si O Si O Si O O O Hf O O O O O O O Hf Hf O O O O O Hf Hf O O O O O O Hf Hf O O Hf O Hf O O Hf Hf O Hf Hf O O Hf O Hf O O Hf O O O O O O Hf O Hf O O Hf O O O Hf O Hf Hf O O Hf Hf O O O O Ca O O Ca B O O Ca O Ca B B O B O", "tags": "111011001000011111000100110010101011101010011011010000000011000001111111212212121112222111212211112111111221122112221222212122221122111211222112111111111111111111", "positions_angstrom": [[2.068, 3.576, 12.028], [10.2, 4.669, 9.665], [1.994, 0.592, 9.681], [2.556, 7.418, 8.883], [1.176, 2.238, 11.981], [7.5, 1.9, 13.077], [2.048, 0.667, 8.056], [3.734, 3.728, 6.123], [1.433, 9.59, 10.053], [0.396, 8.59, 7.839], [4.088, 7.032, 8.533], [5.14, 9.681, 7.004], [4.251, 5.845, 7.445], [2.085, 1.134, 12.741], [3.432, 9.541, 12.561], [8.352, 4.231, 12.488], [0.14, 7.37, 10.037], [0.636, 5.707, 11.852], [7.866, 5.01, 7.734], [4.957, 4.532, 6.807], [5.914, 10.472, 8.205], [8.289, 0.004, 9.359], [1.022, 4.642, 8.696], [4.654, 8.32, 7.743], [6.51, 1.349, 10.681], [6.683, 8.765, 10.426], [7.579, 8.41, 8.034], [7.849, 2.363, 8.473], [8.768, 2.654, 12.396], [9.134, 9.117, 5.962], [10.308, 2.408, 12.865], [1.551, 3.405, 7.784], [7.116, 4.18, 10.108], [1.189, 8.236, 9.187], [7.627, 7.697, 13.037], [10.072, 6.0, 10.635], [5.205, 7.756, 12.288], [7.139, 3.821, 8.553], [3.352, 5.885, 11.96], [9.204, 5.132, 5.591], [2.079, 5.056, 11.421], [6.347, 9.361, 5.928], [3.873, 10.435, 6.331], [2.199, 4.96, 9.785], [6.673, 8.532, 12.074], [7.524, 7.031, 5.847], [6.001, 5.399, 11.985], [1.02, 1.695, 10.427], [2.306, 0.413, 6.473], [3.408, 0.757, 10.465], [7.704, 5.474, 6.185], [7.001, 9.549, 9.029], [0.225, 5.644, 5.978], [2.143, 3.384, 6.243], [7.676, 8.526, 6.409], [5.615, 3.677, 8.024], [6.231, 4.824, 5.778], [2.024, 1.841, 5.739], [4.847, 6.606, 9.889], [8.919, 2.158, 10.865], [0.423, 7.21, 5.522], [0.58, 5.734, 7.572], [1.295, 9.807, 5.807], [1.266, 4.502, 5.414], [0.193, 8.676, 6.247], [4.812, 6.42, 11.499], [7.465, 5.054, 11.395], [7.9, 1.487, 9.83], [8.515, 6.217, 10.963], [6.332, 1.063, 12.284], [4.796, 1.45, 12.626], [3.538, 0.534, 12.112], [9.146, 6.877, 21.752], [9.51, 3.087, 17.499], [7.396, 9.63, 23.525], [5.648, 8.341, 23.146], [3.856, 0.179, 19.771], [2.15, 4.358, 21.562], [3.938, 5.41, 19.769], [3.9, 1.947, 23.584], [9.174, 5.774, 18.064], [5.728, 0.014, 17.805], [2.062, 5.238, 17.859], [9.152, 3.099, 23.15], [0.397, 0.514, 22.051], [5.654, 4.349, 21.565], [0.402, 1.948, 23.579], [3.924, 8.21, 19.893], [0.427, 0.287, 19.886], [7.538, 2.951, 19.456], [9.146, 8.342, 23.144], [9.156, 9.546, 19.514], [3.893, 9.632, 23.52], [7.397, 7.19, 23.572], [4.126, 0.882, 16.292], [0.631, 0.891, 16.19], [3.863, 2.906, 19.808], [8.692, 4.24, 15.466], [7.398, 5.758, 22.045], [7.267, 1.455, 18.133], [7.308, 0.206, 19.937], [7.367, 5.472, 19.922], [5.622, 9.177, 19.431], [0.304, 3.0, 19.66], [2.233, 9.163, 19.454], [3.895, 7.192, 23.572], [3.898, 4.387, 23.517], [2.152, 4.017, 19.471], [0.343, 1.552, 18.153], [0.393, 9.633, 23.516], [3.896, 5.761, 22.045], [7.257, 6.61, 17.988], [1.984, 10.383, 17.766], [7.402, 1.945, 23.586], [3.898, 0.514, 22.058], [0.399, 4.388, 23.513], [3.917, 6.427, 17.8], [5.652, 9.6, 21.567], [2.148, 6.88, 21.748], [5.652, 3.096, 23.152], [2.15, 1.628, 21.763], [4.328, 6.043, 15.937], [5.647, 6.874, 21.755], [10.384, 7.524, 16.454], [2.145, 9.604, 21.562], [9.15, 4.353, 21.562], [2.151, 3.099, 23.148], [5.651, 1.624, 21.77], [3.816, 1.483, 18.209], [0.262, 8.255, 19.367], [9.148, 1.628, 21.766], [7.399, 0.511, 22.059], [0.45, 5.511, 19.932], [7.633, 8.266, 19.164], [7.579, 2.375, 16.351], [2.147, 8.344, 23.141], [2.343, 7.748, 17.94], [5.618, 3.994, 19.519], [0.397, 5.763, 22.04], [7.402, 4.386, 23.52], [9.142, 9.603, 21.565], [9.175, 4.25, 19.42], [0.594, 6.64, 18.145], [0.398, 7.192, 23.567], [2.143, 2.531, 17.977], [5.493, 7.756, 17.951], [1.452, 9.221, 15.625], [6.143, 4.352, 15.845], [0.301, 7.758, 14.172], [9.061, 0.37, 18.009], [8.967, 6.375, 14.573], [5.13, 10.477, 16.365], [5.641, 9.642, 15.527], [5.5, 2.585, 17.972], [1.414, 9.395, 13.239], [5.807, 5.159, 17.904], [5.59, 7.644, 14.852], [1.382, 10.332, 16.473], [8.663, 3.252, 16.346], [6.573, 10.034, 12.654], [0.534, 8.144, 15.436], [7.233, 6.539, 16.009]]}, "structure_after_r2SCAN": {"cell_angstrom": [10.5, 10.5, 29.0], "elements": "O O Si O Si O O O O O Si Si O O O O O O O Si O O Si O O O O O Si O O O O Si O Si O Si O O Si O O O Si O O O Si O Si Si Si Si Si O O O O O O O O O Si Si Si Si O Si O Si O O O Hf O O O O O O O Hf Hf O O O O O Hf Hf O O O O O O Hf Hf O O Hf O Hf O O Hf Hf O Hf Hf O O Hf O Hf O O Hf O O O O O O Hf O Hf O O Hf O O O Hf O Hf Hf O O Hf Hf O O O O Ca O O Ca B O O Ca O Ca B B O B O", "tags": "111011001000011111000100110010101011101010011011010000000011000001111111212212121112222111212211112111111221122112221222212122221122111211222112111111111111111111", "positions_angstrom": [[2.116, 3.599, 12.008], [10.226, 4.646, 9.684], [2.025, 0.576, 9.689], [2.556, 7.418, 8.883], [1.211, 2.276, 11.953], [7.565, 1.803, 13.056], [2.048, 0.667, 8.056], [3.734, 3.728, 6.123], [1.402, 9.589, 10.073], [0.396, 8.59, 7.839], [4.088, 7.032, 8.533], [5.14, 9.681, 7.004], [4.251, 5.845, 7.445], [2.085, 1.161, 12.716], [3.407, 9.604, 12.812], [8.372, 4.143, 12.429], [0.141, 7.361, 10.026], [0.691, 5.747, 11.842], [7.866, 5.01, 7.734], [4.957, 4.532, 6.807], [5.914, 10.472, 8.205], [8.294, -0.016, 9.358], [1.022, 4.642, 8.696], [4.654, 8.32, 7.743], [6.534, 1.35, 10.688], [6.528, 8.838, 10.375], [7.579, 8.41, 8.034], [7.849, 2.363, 8.473], [8.8, 2.593, 12.362], [9.134, 9.117, 5.962], [10.346, 2.411, 12.817], [1.551, 3.405, 7.784], [7.074, 4.17, 10.105], [1.189, 8.236, 9.187], [7.81, 7.934, 12.688], [10.089, 5.987, 10.649], [5.192, 7.785, 12.276], [7.139, 3.821, 8.553], [3.399, 5.881, 11.958], [9.204, 5.132, 5.591], [2.115, 5.075, 11.402], [6.347, 9.361, 5.928], [3.873, 10.435, 6.331], [2.218, 4.974, 9.764], [6.61, 8.622, 11.994], [7.524, 7.031, 5.847], [6.049, 5.437, 11.999], [1.099, 1.731, 10.394], [2.306, 0.413, 6.473], [3.424, 0.602, 10.515], [7.704, 5.474, 6.185], [7.001, 9.549, 9.029], [0.225, 5.644, 5.978], [2.143, 3.384, 6.243], [7.676, 8.526, 6.409], [5.615, 3.677, 8.024], [6.231, 4.824, 5.778], [2.024, 1.841, 5.739], [4.86, 6.599, 9.882], [8.973, 2.098, 10.83], [0.423, 7.21, 5.522], [0.58, 5.734, 7.572], [1.295, 9.807, 5.807], [1.266, 4.502, 5.414], [0.193, 8.676, 6.247], [4.855, 6.427, 11.495], [7.492, 5.012, 11.4], [7.91, 1.472, 9.822], [8.529, 6.163, 10.93], [6.301, 1.111, 12.297], [4.769, 1.575, 12.551], [3.547, 0.556, 12.193], [8.224, 7.896, 21.436], [8.423, 3.998, 17.223], [6.474, 10.649, 23.209], [4.727, 9.36, 22.829], [2.944, 1.204, 19.461], [1.229, 5.376, 21.246], [3.018, 6.442, 19.466], [2.978, 2.966, 23.268], [8.28, 6.782, 17.693], [4.853, 1.069, 17.51], [1.134, 6.306, 17.575], [8.23, 4.118, 22.834], [-0.524, 1.532, 21.735], [4.732, 5.368, 21.249], [-0.52, 2.966, 23.262], [3.034, 9.217, 19.498], [-0.485, 1.324, 19.553], [6.599, 3.99, 19.194], [8.225, 9.361, 22.828], [8.242, 10.564, 19.204], [2.972, 10.65, 23.203], [6.476, 8.209, 23.256], [3.253, 1.885, 15.982], [-0.272, 1.906, 15.872], [2.924, 3.934, 19.486], [7.773, 5.172, 15.166], [6.476, 6.777, 21.729], [6.396, 2.52, 17.834], [6.407, 1.233, 19.625], [6.464, 6.513, 19.589], [4.738, 10.228, 19.103], [-0.636, 4.036, 19.305], [1.33, 10.211, 19.143], [2.973, 8.211, 23.255], [2.976, 5.406, 23.201], [1.219, 5.036, 19.148], [-0.587, 2.56, 17.828], [-0.528, 10.652, 23.2], [2.974, 6.779, 21.729], [6.334, 7.641, 17.688], [1.106, 11.429, 17.445], [6.48, 2.964, 23.27], [2.977, 1.532, 21.741], [-0.522, 5.407, 23.197], [2.995, 7.521, 17.556], [4.73, 10.619, 21.251], [1.227, 7.899, 21.431], [4.73, 4.114, 22.836], [1.229, 2.646, 21.447], [3.381, 7.18, 15.674], [4.726, 7.893, 21.439], [9.488, 8.769, 16.293], [1.224, 10.622, 21.245], [8.228, 5.371, 21.246], [1.229, 4.118, 22.832], [4.729, 2.643, 21.454], [2.895, 2.507, 17.893], [-0.633, 9.283, 19.154], [8.227, 2.647, 21.45], [6.478, 1.53, 21.742], [-0.495, 6.532, 19.627], [6.727, 9.288, 18.866], [6.538, 3.354, 15.969], [1.225, 9.363, 22.825], [1.4, 8.81, 17.635], [4.679, 5.018, 19.204], [-0.525, 6.781, 21.724], [6.481, 5.405, 23.204], [8.22, 10.622, 21.249], [8.238, 5.281, 19.109], [-0.329, 7.702, 17.909], [-0.523, 8.211, 23.251], [1.214, 3.563, 17.65], [4.615, 8.834, 17.585], [0.675, 10.259, 15.3], [5.202, 5.496, 15.494], [-0.086, 8.321, 14.208], [8.146, 1.364, 17.689], [8.379, 7.245, 14.71], [4.344, 11.586, 16.059], [4.981, 10.867, 15.203], [4.589, 3.603, 17.695], [1.205, 9.482, 12.99], [4.874, 6.206, 17.594], [4.687, 8.809, 14.682], [0.519, 11.374, 16.135], [7.645, 4.182, 16.016], [6.321, 10.059, 12.681], [-0.134, 9.1, 15.295], [6.347, 7.557, 15.713]]}, "run_times": ["melt and quench of 2 cells with the learned potential PET-MAD, 64 runs (162 atoms): 2,116 to 6,489 s each on 4 vCPUs (AMD EPYC, Intel Xeon).", "r²SCAN relaxation, 128 runs (162 atoms): 113 to 1,052 s each on 16 vCPUs (AMD EPYC, Intel Xeon).", "HSE06 single point, 4 runs (162 atoms): 430 to 796 s each on 16 vCPUs (AMD EPYC, Intel Xeon)."]}